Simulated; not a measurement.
{"formula": "RbNaS", "space_group": "P4/nmm", "property": "point defect", "of": {"defect": "Na on Rb's site"}, "method": {"name": "r²SCAN+rVV10 supercell at one k-point, searched from several starting structures in PBEsol, corrected for its size, and set against HSE06's band edges", "program": "VASP 6.6.1, with our DFT code for the band edges and the permittivity, and pydefect 0.10.1 for the correction", "known_error": "This sort of defect wasn't checked systematically, but donors' levels deeper than 0.1 eV were 0.4 eV from measured ones on average, and anion vacancies' 0.6 eV, and localised holes were up to 0.8 eV too deep; formation energies were 0.5 eV off for Schottky and Frenkel pairs, nearly all in halides, and a like calculation of neutral oxygen vacancies was 0.8 eV off."}, "notes": ["Charges from +2 to −2 were calculated, in a supercell of 48 atoms whose images lie 12.0 Å apart. There, at one mean-value k-point, away from Γ, VASP relaxed 19 defect structures with PBEsol, and then, with r²SCAN+rVV10, the best at each charge that the defect held. A relaxation stops, often at its first step in the second functional, once it is predicted to gain under 4 meV more in the first or 8 meV in the second, and that gain is counted. One that runs out of steps may have up to 50 meV left. The size correction (after Kumagai and Oba) uses a static permittivity of 6.9 to 7.6 by axis.", "An electron that might trap itself beside it wasn't sought. Only the nearest neighbours are listed, so longer bonds may be left out. HSE06 often makes so wide a gap too narrow, by a few tenths of an eV or, in the widest, by over 2 eV, so levels may lie further from one edge or both than is given, and one just inside the true gap may be missed. The edges' error also passes into the formation energies of charged states, and of those with a shallow or localised carrier.", "The remaining notes are on the crystal's structure and ground state.", "The gap in r²SCAN+rVV10 is typically 20 to 30% too narrow, by our tests."], "caution": "The crystal's structure or ground state is in some doubt; see the notes after the results.", "structure": {"origin_choice": 2, "cell": {"a": 4.664, "c": 7.508}, "sites": [["Rb", "2c", 0.25, 0.25, 0.3509], ["Na", "2a", 0.75, 0.25, 0], ["S", "2c", 0.25, 0.25, 0.7943]], "relaxed_in": "r²SCAN+rVV10", "starting_structure": "a measured one from the Crystallography Open Database"}, "values": {"host_band_gap_eV": 3.46, "stable_charges": [1, 0], "transition_levels": [{"charges": "+1/0", "above_valence_band_eV": 0.36, "below_conduction_band_eV": 3.11, "kind": "hole localised at the defect"}], "formation_energy_with_fermi_level_at_valence_band_top_eV": {"+2": 0.76, "+1": 0.11, "0": 0.47}, "formation_energy_with_fermi_level_in_mid_gap_eV": 0.47, "growth_for_these_energies": {"favours_the_defect": "most", "chemical_potentials_from_elements_at_0_K_eV": {"Na": 0.0, "Rb": -0.08}, "in_equilibrium_with": ["solid Na₂S from the Materials Project"]}, "opposite_growth": {"chemical_potentials_from_elements_at_0_K_eV": {"Na": -0.21, "Rb": 0.0}, "in_equilibrium_with": ["solid Rb₂S from the Materials Project"], "adds_to_formation_energy_eV": 0.28}, "unpaired_electrons": {"+1": 1, "0": 0}, "capture_of_a_carrier": {"charge_before": 1, "captures": "electron", "zero_phonon_line_eV": 3.11, "relaxation_energy_eV": 0.55, "mean_phonon_energy_meV": 23, "huang_rhys_factor": 24.2, "classical_barrier_to_nonradiative_capture_eV": 2.96, "emission_peak_if_radiative_eV": 2.56, "emission_width_at_300_K_eV": 0.41}}, "ground_state": {"method": "r²SCAN+rVV10", "program": "our DFT code", "energy_above_hull_meV_per_atom": 0, "magnetic_order": "none"}, "notes_on_the_results": {"notes": ["Aligned by the mean electrostatic potential, HSE06's valence-band top lies 0.41 eV below r²SCAN+rVV10's, and its conduction-band bottom 0.08 eV above r²SCAN+rVV10's, whose gap is 2.98 eV with the supercell's settings. Unless it is said below, a deep level stays put while those edges move, so its depth changes by that edge's shift.", "At the level (+1/0) the hole is localised on a single S (one with 4 Na and 4 Rb neighbours). Its energy is taken from the orbital that it empties, in the distorted cell with that orbital filled, since r²SCAN would spread it out, and moves with the valence-band top from r²SCAN to HSE06.", "At a charge of 0, it has 3 S at 3.06 to 3.09 Å, 3 Na at 3.32 to 3.59 Å and 4 Rb at 3.71 to 4.17 Å, where Rb had 5 S at 3.33 to 3.47 Å, 4 Na at 3.52 Å and 4 Rb at 3.99 Å (of which 1 Na is now 3.86 Å away and 2 S are now 3.91 Å away), and lies 0.5 Å off the site. At a charge of +1 the defect has the localised hole. 61% of its orbital is on one S, with 21% on another S nearby. The first S's 4 bonds to Na, of 2.76 to 2.79 Å, lengthen by between 0.00 and 0.08 Å, and its 4 bonds to Rb, of 3.29 to 3.47 Å, lengthen by between 0.02 and 0.15 Å.", "At a charge of +2 it or the atoms near it can rearrange, but the best such structure that was found misses being stable by 0.65 eV where it comes nearest: it has 3 S at 2.81 to 2.91 Å, 2 Na at 3.11 to 3.72 Å and 2 Rb at 3.68 Å, where Rb had 5 S at 3.33 to 3.47 Å, 4 Na at 3.52 Å and 4 Rb at 3.99 Å (of which 2 Rb are now 4.70 Å away, 2 Na are now 3.72 to 3.79 Å away and 2 S are now 4.49 Å away), and lies 1.1 Å off the site, and 2 S atoms have moved 1.3 Å off their sites, and two S have formed a bond of 2.16 Å.", "At a charge of +1 the defect can capture an electron from the conduction-band bottom, which frees 3.11 eV. The atoms then move, by 3.0 amu^½ Å in mass-weighted distance, and give 0.55 eV to phonons, so the emission peaks at 2.56 eV. Of that relaxation, 0.27 eV is the correction for the cell's size, mostly for the ions' polarisation beyond it. The motion and its forces are only those within the cell. By the forces that set off that motion, the phonons' mean energy is 23 meV, and so the Huang–Rhys factor is 24. That makes the band 0.26 eV wide at half its height in the cold, and 0.41 eV at 300 K. The two states' parabolas cross 3.0 eV up, which is the classical barrier to capture without light. Any error in HSE06's gap passes into these energies. Stiff modes rule the phonons' mean energy, so the Huang–Rhys factor is a lower bound. In our tests in GaN, this method's emission peaks were 0.15 to 0.9 eV too low.", "By this method a hole also traps itself in the perfect crystal, by 0.19 eV, so no more than the rest of its depth binds it to the defect.", "The remaining notes are on the crystal's structure and ground state.", "Learned potentials relaxed some other structures of this formula and put them higher, and DFT didn't calculate them, so one may still be lower."]}, "run_times": {"this_property": ["Our DFT code, r²SCAN single point, 2 runs (6 atoms): 6 s (75 k-points) and 9 s (256 k-points) on 4 vCPUs (AMD EPYC).", "Our DFT code, r²SCAN single point with band energies, 3 runs (6 atoms, 75 k-points): from 4 s (bands at 5 k-points) to 10 s (bands at 63 k-points) on 4 vCPUs (AMD EPYC), summing to 22 s.", "Our DFT code, HSE06 single point (6 atoms, 32 k-points): 8 s on 16 vCPUs (Intel Xeon).", "Our DFT code, r²SCAN single point with band energies (6 atoms, 128 k-points, bands at 4 k-points): 5 s on 4 vCPUs (Intel Xeon).", "Our DFT code, r²SCAN DFPT Γ-point phonons, permittivity and Born charges with their ground state (6 atoms, 75 k-points, further k-points of its own for the field's response): 22 s on 4 vCPUs (Intel Xeon).", "pydefect, finite-size charge corrections, 24 runs: 2 to 4 s each on 4 vCPUs (AMD EPYC), summing to 58 s.", "Its runs, timed or not, include those on the perfect crystal, and any on an element, but not those behind its hull of competing phases."]}}